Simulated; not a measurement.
{"formula": "Rb3K(O2)3", "space_group": "C2/c", "property": "relaxed structure and formation energy", "method": {"name": "r²SCAN", "program": "dft", "known_error": "On oxides and halides in our tests, it missed measured formation enthalpies by 0.07 eV per atom and volumes by 1% on average. Its competing phases and elements may have used any of our builds. Put on one zero, their energies agreed within 0.13 meV per atom in nine of ten, but about one magnetic run in fifty ended in another state."}, "notes": ["DFT took every step of the relaxation. No distortion of lower symmetry was looked for, except any that an order of spins or orbitals brings, so the crystal may be unstable against one.", "The hull is built from a list of measured and predicted phases of these elements, in the same method. Most of those were relaxed by a learned potential and then loosely by DFT, which in a few left the potential's cell as it was.", "A label such as Rb1 counts that element's sites, in the structure's order.", "The formation energy is relative to bcc Rb, bcc K and O₂ molecules.", "r²SCAN can give a metal moments that are too large, or that the real one lacks, and can choose the wrong order."], "caution": "Some of these results are doubtful; see the notes after them.", "values": {"formation_energy_eV_per_atom": -0.992, "energy_above_hull_meV_per_atom": 33, "cohesive_energy_eV_per_atom": 3.01, "band_gap_eV": 0.0, "states_at_fermi_level_per_eV_per_atom": 0.56, "unenhanced_sommerfeld_coefficient_mJ_per_K2_per_mol_of_atoms": 1.31, "density_g_per_cm3": 3.35, "volume_Å3_per_atom": 19.39, "magnetic_order": "ferromagnetic", "kind_of_order_is_decided_in_this_method": false, "net_moment_μB_per_formula_unit": 2.0, "dimensions_of_bonding": 3, "is_polar": false, "nearest_neighbours_Å": {"O–O": 1.36, "Rb–O": 2.67, "K–O": 2.71}, "neighbours": {"Rb1": "8 O (6 at 2.67 to 2.91 and 2 at 3.49 Å) and 2 K at 3.48 Å [2 more O at 4.01 Å]", "Rb2": "9 O (8 at 2.71 to 3.07 and 1 at 3.57 Å) [2 more O at 3.95 to 4.00 Å]", "K": "6 O (2 at 2.71, 2 at 2.76 and 2 at 2.89 Å) [KO₆ octahedron, angles 83 to 97°; 2 more O at 3.50 Å]", "O1": "1 O at 1.39 Å, 5 Rb (4 at 2.71 to 3.04 and 1 at 3.57 Å) and 1 K at 2.89 Å", "O2": "1 O at 1.36 Å, 1 K at 2.71 Å and 4 Rb (3 at 2.77 to 2.97 and 1 at 3.49 Å)", "O3": "1 O at 1.39 Å, 4 Rb (1 at 2.67, 2 at 2.91 and 1 at 3.07 Å) and 1 K at 2.76 Å"}, "shortest_distances_of_other_pairs_Å": {"Rb–Rb": 3.6}, "lowest_mixture_of_other_formulas": [{"formula": "Rb4(O2)3", "space_group": "R3c", "share_of_atoms": 0.5, "formation_energy_eV_per_atom": -1.016, "structure_is_from": "our own calculations"}, {"formula": "RbO2", "space_group": "Immm", "share_of_atoms": 0.3, "formation_energy_eV_per_atom": -0.936, "structure_is_by_analogy": true}, {"formula": "K2O2", "space_group": "Cmce", "share_of_atoms": 0.2, "formation_energy_eV_per_atom": -1.18, "structure_is_from": "the Materials Project"}], "energy_above_that_mixture_meV_per_atom": 33, "lower_form_from_a_second_start": {"space_group": "Cc", "cell": {"a": 9.252, "b": 13.078, "c": 7.685, "beta": 125.89}, "sites": [["Rb", "4a", 0, 0.0115, 0], ["Rb", "4a", 0.0565, 0.4485, 0.8848], ["Rb", "4a", 0.3008, 0.1919, 0.8782], ["K", "4a", 0.1516, 0.2432, 0.2974], ["O", "4a", 0.1567, 0.3607, 0.5992], ["O", "4a", 0.2761, 0.0436, 0.452], ["O", "4a", 0.3198, 0.378, 0.6368], ["O", "4a", 0.4032, 0.1144, 0.5976], ["O", "4a", 0.4145, 0.3506, 0.1765], ["O", "4a", 0.4664, 0.275, 0.3268]]}}, "structure": {"cell": {"a": 8.895, "b": 13.592, "c": 7.2, "beta": 116.98}, "sites": [["Rb", "4e", 0, 0.211, 0.25], ["Rb", "8f", 0.2217, 0.4758, 0.319], ["K", "4c", 0.25, 0.25, 0], ["O", "8f", 0.0159, 0.3735, 0.5027], ["O", "8f", 0.0497, 0.0893, 0.8551], ["O", "8f", 0.1746, 0.333, 0.6185]], "relaxed_in": "r²SCAN", "before_relaxation": {"source": "a calculated one from the Alexandria database", "space_group": "R-3c", "cell": {"a": 13.376, "c": 8.373}, "sites": [["Rb", "18e", 0.4665, 0, 0.25], ["K", "6b", 0, 0, 0], ["O", "36f", 0.0306, 0.1942, 0.3222]]}}, "notes_on_the_results": {"notes": ["The states at the Fermi level are averaged over about 0.1 eV. Its bands overlap so little that this average may be what gives it most of them, so they and the Sommerfeld coefficient are only rough.", "The crystal's relaxation began in space group R-3c with 20 atoms in the primitive cell, and didn't keep that symmetry.", "Started from a learned potential's guess instead, DFT relaxes the crystal into another form, with space group Cc and 18.83 Å³ per atom, which is 29 meV per atom lower, and which the energy above the hull doesn't count. That form is ferromagnetic, with moments of up to 0.25 μB within atomic spheres.", "Neighbours in that form: Rb1 has 7 O at 2.78 to 3.03 Å [1 more O at 3.46 Å]. Rb2 and Rb3 have 9 O at 2.76 to 3.16 Å [more O from 3.70 Å]. K has 8 O at 2.64 to 3.00 Å [1 more O at 3.38 Å]. O1 has 1 O at 1.38 Å, 1 K at 2.76 Å and 4 Rb at 2.76 to 3.06 Å. O2 has 1 O at 1.40 Å, 1 K at 2.82 Å and 5 Rb at 2.88 to 3.16 Å. O3 and O6 have 1 O at 1.38 Å, 2 K at 2.75 to 3.00 Å and 4 Rb at 2.83 to 3.13 Å. O4 has 1 O at 1.40 Å, 2 K at 2.64 and 2.70 Å and 3 Rb (1 at 2.81, 1 at 2.84 and 1 at 2.99 Å). O5 has 1 O at 1.38 Å and 5 Rb at 2.78 to 3.00 Å. The shortest Rb–K distance is 3.55 Å, Rb–Rb 3.65 Å and K–K 3.92 Å.", "The other values and the later notes are of the crystal, and not of that form.", "The Rb₄(O₂)₃ in the mixture lies 6 meV per atom below a measured form, which is in space group I-43d (COD 1537464).", "Another structure of this formula, one from Alexandria in space group R-3c, lies 5 meV per atom above the crystal, which counts as a tie, and has nearly the same volume.", "The magnetic order is undecided, since the lowest states are too close to rank with confidence.", "Any gap is under 0.05 eV, as the valence and conduction bands touch or nearly do. The crystal's O₂ or O₃ groups have unpaired electrons, which r²SCAN spreads into a band. The superoxides of K, Rb and Cs are really insulators (Kováčik et al., 2012, arXiv:1206.1423), and this crystal may well be one too."]}, "run_times": {"relaxation_and_ground_state": ["The learned potential PET-MAD, first guess at the structure, which DFT may not use (20 atoms): 10 s on 4 vCPUs (Intel Xeon).", "r²SCAN single point, 35 runs: from 8 s (20 atoms, 4×4×4 k-mesh, light settings) to 3.9 min (20 atoms, 4×4×4 k-mesh, spin-polarised, light settings) on 4 vCPUs, summing to 31 min.", "r²SCAN single point, 20 runs (spin-polarised): from 6 s (20 atoms, 4×4×4 k-mesh, light settings) to 2.1 min (20 atoms, 256 k-points) on 16 vCPUs, summing to 13 min.", "r²SCAN single point, 2 runs (spin-polarised): 4 s (20 atoms, 252 k-points) and 5 s (40 atoms, 128 k-points) on one H100 GPU.", "r²SCAN relaxation, 5 runs (spin-polarised): from 4 s (40 atoms, 48 k-points, 2 steps) to 22 s (20 atoms, 105 k-points, 23 steps) on one H100 GPU, summing to 58 s.", "r²SCAN relaxation, 14 runs (spin-polarised): from 14 s (20 atoms, 32 k-points, 7 steps) to 7.7 min (40 atoms, 60 k-points, 26 steps) on 16 vCPUs, summing to 22 min.", "r²SCAN relaxation, 3 runs (20 atoms, spin-polarised): from 26 s (54 k-points, 2 steps) to 5.0 min (45 k-points, 17 steps) on 4 vCPUs (Intel Xeon), summing to 6.5 min.", "r²SCAN single point with band energies, 2 runs (20 atoms, 252 k-points, spin-polarised): 51 s (bands at 5 k-points) and 73 s (bands at 188 k-points) on 16 vCPUs (Intel Xeon).", "Together these used 13 vCPU-hours and 67 s of an H100."]}}